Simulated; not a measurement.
{"formula": "CaCe2Te4", "space_group": "I-42d", "property": "electric field gradients and quadrupole couplings", "method": {"name": "r²SCAN+rVV10", "program": "dft", "known_error": "In our tests on 74 crystals, none a known magnet or with a U, 83 quadrupole couplings lay typically 10% from the measured ones, but small ones can be far off, and in four salts with nearly degenerate d orbitals Fe's Mössbauer splittings were mostly 1.6 to 3 times too large."}, "notes": ["The gradients are for atoms at rest. Vzz is the tensor's principal value of largest size. A coupling is the size of eQVzz/h, for the isotope's tabulated quadrupole moment Q (Stone, IAEA, INDC(NDS)-0833, 2021).", "Spin–orbit coupling is left out, which can move the gradients at and beside Ce and Te. In our tests it moved some heavy elements' by next to nothing, and Bi's in Bi₂Se₃ by over half.", "The gradients are those of the magnetic state, whose order, uneven filling of the orbitals or slight distortion can give a site a gradient or an asymmetry that the structure's symmetry forbids. Where it makes a site's atoms differ, the largest is given. An NQR line leaves out the hyperfine field of that order, which would split it.", "The remaining notes are on the crystal's structure and ground state.", "r²SCAN leaves the 4f electron of trivalent Ce at the Fermi level, which can make an insulator a metal. A partly filled 4f shell has several states in r²SCAN, and a calculation can end in one that is up to 0.1 eV per atom above the lowest.", "r²SCAN+rVV10 can choose the wrong magnetic order, or give one to a crystal that really has none."], "caution": "The crystal's structure or ground state is in some doubt; see the notes after the results.", "structure": {"cell": {"a": 9.537, "c": 9.664}, "sites": [["Ca", "4a", 0, 0, 0], ["Ce", "8d", 0.3774, 0.25, 0.125], ["Te", "16e", 0.0738, 0.1795, 0.3032]], "relaxed_in": "r²SCAN+rVV10", "starting_structure": "a calculated one from the Materials Project"}, "values": {"sites": {"Ca": {"Vzz_1e21_V_per_m2": 1.65, "asymmetry": 0.0, "Vzz_axis": "along c", "isotope": "43Ca", "quadrupole_coupling_size_MHz": 1.63, "highest_NQR_line_MHz": 0.349}, "Ce": {"Vzz_1e21_V_per_m2": null}, "Te": {"Vzz_1e21_V_per_m2": -4.12, "asymmetry": 0.47}}}, "ground_state": {"method": "r²SCAN+rVV10", "program": "dft", "energy_above_hull_meV_per_atom": 21, "magnetic_order": "antiferromagnetic", "kind_of_order_is_decided_in_this_method": false}, "notes_on_the_results": {"notes": ["In 10²¹ V/m², Vzz comes out as +5.88 (asymmetry 0.15) at Ce. That isn't given as a value, since the f shell may be partly filled, and this calculation can't be relied on for which of its orbitals are filled.", "The remaining notes are on the crystal's structure and ground state.", "Learned potentials relaxed some other structures of this formula and put them higher, and DFT didn't calculate them, so one may still be lower.", "The magnetic order is undecided, since the states that were compared may fill their orbitals differently.", "Beside the open 4f shell of trivalent Ce, the gap in r²SCAN+rVV10 usually opens at the 4f levels, and one of this size was typically a third of HSE06's in our tests."]}, "run_times": {"this_property": ["r²SCAN+rVV10 single point with electric field gradients (14 atoms, 5×5×5 k-mesh, spin-polarised): 7.5 min on 16 vCPUs (AMD EPYC)."]}}